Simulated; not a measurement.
{"formula": "FeSi", "space_group": "P2_13", "property": "each d shell's own U and V, and the gap and moments with them", "method": {"name": "linear response for U and V, starting from the crystal as relaxed in r²SCAN", "program": "dft", "settings": {"element": "Fe"}, "run_in": "PBEsol+U", "as_run": ["The DFT code calculated U by linear response in PBEsol, in the ground state's magnetic order and with no atom moved, and repeated that until U was self-consistent."], "by_quantity": ["band gap, spin moment of Fe: PBEsol with its own U and V; with U alone"], "in_general": "U, the repulsion within a d shell, and V, that with the ligands' p shells, come from their occupations' response to shifted levels, self-consistently in PBEsol, on the ground state's structure and magnetic order. A U belongs to its functional and orbitals, here the 2+ ions'. Gaps missed measured ones by 0.7 eV on average. A 3d oxide's valence top can be falsely O p, as in LiCoO₂. The DFT code calculates the states, their responses and each U and V. Our own scripts take means, gaps and orbitals' shares from its outputs, and the middle of any V that it gives only as a range.", "caveats": ["A U is meant for localised electrons, and where the d bands are wide, as in most alloys, it may make a gap or a moment worse. Our tests against measured gaps had only oxides, chalcogenides and halides.", "U and V are calculated, but the orbitals on which they act were chosen here partly for giving gaps nearer to some measured ones, perhaps including this crystal's."]}, "notes": ["A U is meant for localised electrons, and where the d bands are wide, as in most alloys, it may make a gap or a moment worse. Our tests against measured gaps had only oxides, chalcogenides and halides."], "structure": {"cell": {"a": 4.445}, "sites": [["Fe", "4a", 0.1109, 0.1109, 0.1109], ["Si", "4a", 0.4052, 0.4052, 0.4052]], "relaxed_in": "r²SCAN", "starting_structure": "a calculated one from the Materials Project"}, "values": {"mean_U_by_linear_response_in_eV": 6.7, "mean_V_to_the_ligands_by_linear_response_in_eV": null, "band_gap_by_PBEsol+U+V_in_eV": "0 (with U alone)", "largest_moment_of_an_atom_by_PBEsol+U+V_in_μB": "2.24 (with U alone)", "d_share_of_the_valence-band_top_by_PBEsol+U+V_in_%": null}, "notes_on_the_results": {"notes": ["The DFT code calculated U by linear response in PBEsol, in the ground state's magnetic order and with no atom moved, and repeated that until U was self-consistent.", "U: Fe 6.57 to 6.82 eV. The term between neighbours, V, is calculated here only for bonds to C, N, P, As, Sb, O, S, Se, Te, F, Cl, Br or I, and these atoms have none.", "Raising the d levels of one Fe atom drives electrons out of its shell at 0.421 per eV with the potential held, and at 0.110 once the other electrons have responded, on average over the Fe atoms. U is roughly the difference of those two rates' reciprocals.", "Occupations of the natural d orbitals, out of 1: Fe, 6.82 electrons, majority 0.93 × 3, 0.90 × 2 and minority 0.81, 0.78, 0.31, 0.20, 0.12.", "Band gap: U and plain PBEsol both give none.", "Moments within atomic spheres, with U and without it, in turn: Fe 2.21 and 0.00 μB.", "Within 0.3 eV of the Fermi level the states are 51% Fe d and 49% other orbitals. Here d is counted on the 2+ ions' orbitals, and the other orbitals are all the rest, such as s bands and the other cations' empty shells.", "No lower state of the orbitals was searched for."]}, "run_times": {"this_calculation": ["PBEsol+U self-consistent Hubbard parameters by DFPT with ground states and bands (16 atoms, 108 k-points, 4-point q-mesh, spin-polarised): 17 min on 60 vCPUs (Intel Xeon)."]}}